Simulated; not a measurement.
{"formula": "KAg5Cl8", "space_group": "P-1", "property": "Bader charges", "method": {"name": "r²SCAN+rVV10, with Bader's analysis of the density", "program": "our DFT code", "known_error": "In our tests on over 100 crystals, our DFT code's and VASP's mean charges of an element differed by 0.01 e in the median, and by about 0.3 e at most, in perchlorates, where our DFT code's match a calculation with all the electrons."}, "notes": ["Sites are numbered by element in the order of the structure's list, and are given only where an element's atoms differ by 0.05 e or more.", "A Bader charge is not an oxidation state: in a salt it's usually smaller, and in an alloy it also counts how the atoms share the space.", "Our own script averages the atoms' charges, and gives any maximum of the density on a bond between two like atoms of a non-metal or metalloid to those atoms.", "The remaining notes are on the crystal's structure and ground state.", "r²SCAN+rVV10 can choose the wrong magnetic order, or give one to a crystal that really has none."], "caution": "The crystal's structure or ground state is in some doubt; see the notes after the results.", "structure": {"cell": {"a": 4.023, "b": 8.788, "c": 9.761, "alpha": 74.48, "beta": 79.47, "gamma": 86.78}, "sites": [["K", "1a", 0, 0, 0], ["Ag", "1e", 0.5, 0.5, 0], ["Ag", "2i", 0.0841, 0.4401, 0.6924], ["Ag", "2i", 0.2123, 0.8344, 0.5909], ["Cl", "2i", 0.1176, 0.6716, 0.8459], ["Cl", "2i", 0.2712, -0.008, 0.33], ["Cl", "2i", 0.3015, 0.3484, 0.4625], ["Cl", "2i", 0.472, 0.7119, 0.1424]], "relaxed_in": "r²SCAN+rVV10", "starting_structure": "a calculated one from the Alexandria database"}, "values": {"mean_charges_e": {"K": 0.89, "Ag": 0.71, "Cl": -0.56}, "charges_of_unlike_sites_e": {"Ag1": 0.73, "Ag2": 0.65, "Ag3": 0.77, "Cl1": -0.52, "Cl2": -0.55, "Cl3": -0.54, "Cl4": -0.62}, "mean_basin_volumes_Å3": {"K": 23.2, "Ag": 18.0, "Cl": 26.7}}, "ground_state": {"method": "r²SCAN+rVV10", "program": "our DFT code", "energy_above_hull_meV_per_atom": 39, "magnetic_order": "antiferromagnetic"}, "notes_on_the_results": {"notes": ["The remaining notes are on the crystal's structure and ground state.", "In r²SCAN+rVV10, a gap as narrow as this crystal's is often half the real one, or less."]}, "run_times": {"this_property": ["Our DFT code, r²SCAN+rVV10 single point with Bader charges (14 atoms, 144 k-points, spin-polarised): 2.8 min on 16 vCPUs (Intel Xeon)."]}}